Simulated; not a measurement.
{"formula": "PbIBr", "space_group": "Pnma", "property": "point defect", "of": {"defect": "O on I's site"}, "method": {"name": "HSE06 supercell at one k-point, with the atoms held where r²SCAN+rVV10 left them after a search in PBEsol, and corrected for its size", "program": "VASP 6.6.1, with our DFT code for the band gap and the permittivities, and pydefect 0.10.1 for the correction", "known_error": "Only two deep acceptors' levels were checked, which were 0.06 and 0.13 eV deeper than measured; it binds localised holes less deeply than our study in r²SCAN, by up to 2 eV in the widest gaps."}, "notes": ["Charges from +1 to −1 were calculated, in a supercell of 48 atoms whose images lie 12.4 Å apart. There, at one mean-value k-point, away from Γ, VASP relaxed eight defect structures with PBEsol, and then, with r²SCAN+rVV10, the best at each charge that the defect held. A relaxation stops, often at its first step in the second functional, once it is predicted to gain under 4 meV more in the first or 8 meV in the second, and that gain is counted. One that runs out of steps may have up to 50 meV left. The size correction (after Kumagai and Oba) uses a static permittivity of 22 to 60 by axis.", "Only the nearest neighbours are listed, so longer bonds may be left out.", "In such a compound of Pb, HSE06's gap may be too wide as well as too narrow, and the levels' depths err with it.", "The remaining notes are on the crystal's structure and ground state.", "Without spin–orbit coupling, the gap in r²SCAN+rVV10 of a halide of Tl or Pb is typically about 10% too narrow.", "With spin–orbit coupling a gap in r²SCAN+rVV10 is usually too narrow, so it needn't be nearer the real one than the gap without."], "structure": {"cell": {"a": 8.664, "b": 4.443, "c": 10.485}, "sites": [["Pb", "4c", 0.1639, 0.25, 0.1546], ["I", "4c", 0.0004, 0.25, 0.6708], ["Br", "4c", 0.3428, 0.25, 0.4464]], "relaxed_in": "r²SCAN+rVV10", "starting_structure": "a calculated one from the Materials Project"}, "values": {"host_band_gap_eV": 3.26, "stable_charges": [0, -1], "further_charges_may_be_stable": true, "transition_levels": [{"charges": "0/-1", "above_valence_band_eV": 0.5, "below_conduction_band_eV": 2.76}]}, "ground_state": {"method": "r²SCAN+rVV10", "program": "our DFT code", "energy_above_hull_meV_per_atom": 0, "magnetic_order": "none"}, "notes_on_the_results": {"notes": ["VASP then ran HSE06 on two of the defect's structures and on the perfect cell, with the atoms held. Those are the states that were stable in r²SCAN or might become so, and the hybrid hasn't tested any other charge. The valence-band top is the perfect cell's highest level, moved by r²SCAN's step from its k-point to the true top, and the gap of 3.3 eV is HSE06's by our DFT code. These values leave out spin–orbit coupling, which narrows the ground state's gap by 0.75 eV.", "As the Fermi level rises through the gap, the defect's charge goes from 0 to −1. (0/−1) lies 0.50 eV above the valence-band top and 2.76 eV below the conduction-band bottom. No positive state was found to be stable in the gap (but no starting structure put a second hole into the first one's distortion).", "Counting from the valence-band top, the study from r²SCAN+rVV10's energies, in the same gap, has (0/−1) at 0.73 eV. That study's energy at a charge of 0 isn't plain r²SCAN's, whose self-interaction tends to spread a carrier. The trapped hole's energy is taken from its orbital, as calculated in the same structure without that carrier.", "At a charge of −1, it has 2 Pb at 2.13 Å and 4 Br at 3.62 to 3.79 Å, where I had 4 Pb at 3.21 to 3.66 Å and 5 Br at 3.79 to 3.91 Å (of which 2 Pb are now 4.24 Å away and 1 Br is now 4.54 Å away), and lies 0.9 Å off the site. At a charge of 0, with one unpaired electron and 89% of the atoms' spin on one O, it has 2 Pb at 2.31 Å and 4 Br at 3.44 to 3.73 Å, where I had 4 Pb at 3.21 to 3.66 Å and 5 Br at 3.79 to 3.91 Å (of which 2 Pb are now 4.37 Å away and 1 Br is now 4.69 Å away), and lies 1.0 Å off the site.", "With self-interaction taken out, the study in r²SCAN traps a hole 0.73 eV from the valence-band top, at a charge of 0. Methods can differ by half an eV or more on such a carrier, even on one structure."]}, "run_times": {"this_property": ["Our DFT code, r²SCAN single point, 2 runs (12 atoms): 7 s (45 k-points) and 16 s (108 k-points) on 4 vCPUs (AMD EPYC).", "Our DFT code, r²SCAN single point with band energies, 3 runs (12 atoms): from 15 s (45 k-points, bands at 64 k-points) to 43 s (72 k-points, bands at 4 k-points) on 4 vCPUs, summing to 81 s.", "Our DFT code, r²SCAN single point with band energies (12 atoms, 45 k-points, bands at 27 k-points): 3 s on one H100 GPU.", "Our DFT code, HSE06 single point with band energies (12 atoms, 45 k-points, bands at 7 k-points): 3.0 min on 16 vCPUs (Intel Xeon).", "Our DFT code, r²SCAN DFPT Γ-point phonons, permittivity and Born charges with their ground state (12 atoms, 45 k-points, 84-point k-mesh for the density and further k-points of its own for the field's response): 6 s on one H100 GPU.", "Our DFT code, r²SCAN DFPT Γ-point phonons with their ground state (12 atoms, 96 k-points): 46 s on 16 vCPUs (AMD EPYC).", "pydefect, finite-size charge corrections, 12 runs: 2 to 3 s each on 4 vCPUs, summing to 26 s.", "Its runs, timed or not, include those on the perfect crystal, and the semilocal search for the defect's structures."]}}